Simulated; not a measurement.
{"formula": "Al2AmSe4", "space_group": "Cccm", "property": "refractive index and optical absorption", "method": {"name": "r²SCAN+rVV10 by independent particles, moved to HSE06's gap, without excitons, local fields, phonons or spin–orbit coupling", "program": "dft", "known_error": "In our test on PbTe, whose gap spin–orbit coupling nearly closes, this method falsely made it a solar cell of 28% efficiency."}, "notes": ["The onsets share the error of HSE06's gap. We have no test on such magnets, and in our tests on four magnetic dioxides of actinides HSE06 missed the measured gap by 0.3 eV on average.", "The remaining notes are on the crystal's structure and ground state.", "Nearly all the compounds of Am from which the hull is built are copies of like elements' compounds, so a missing competing phase is likelier than usual.", "A partly filled 5f shell has several states in r²SCAN, and a calculation can end in one that is up to 0.1 eV per atom above the lowest, with another gap and another ranking of the magnetic orders. In our tests against measurement, r²SCAN bound trivalent americium too weakly, by about 0.8 eV for each Am atom, and tetravalent by 0.4. So it can make americium divalent where it really isn't.", "The ground state's moments on americium are the spins alone, without the orbital moments that spin–orbit coupling brings. In trivalent americium, the usual kind, the orbital moment cancels the spin, so americium may really have no moment.", "r²SCAN puts the filled 5f levels of americium too high and the empty ones too low, so the real gap may be much wider than r²SCAN's.", "With spin–orbit coupling a gap in r²SCAN+rVV10 is usually too narrow, so it needn't be nearer the real one than the gap without.", "r²SCAN+rVV10 can choose the wrong magnetic order, or give one to a crystal that really has none."], "caution": "Some of these results are doubtful; see the notes after them.", "structure": {"cell": {"a": 6.214, "b": 10.717, "c": 10.762}, "sites": [["Al", "8l", 0.0011, 0.2591, 0], ["Am", "4a", 0, 0, 0.25], ["Se", "8k", 0.25, 0.25, 0.1701], ["Se", "8l", 0.2365, 0.9199, 0]], "relaxed_in": "r²SCAN+rVV10", "starting_structure": "a guess, made by putting other elements into another crystal's structure, with its cell estimated from like compounds, by learned potentials and a fit to DFT's volumes"}, "values": {"refractive_index_at_long_wavelengths": 2.39, "electronic_permittivity": 5.7, "refractive_index_at_589_nm": 2.55, "refractive_index_at_589_nm_by_polarisation": {"along a": 2.59, "along b": 2.55, "along c": 2.53}, "birefringence_at_long_wavelengths": 0.05, "birefringence_at_589_nm": 0.06, "abbe_number": null, "onset_of_direct_absorption_at_1_per_μm_eV": 2.39, "onset_above_band_gap_eV": 0.17, "onset_of_direct_absorption_at_10_per_μm_eV": 2.79, "direct_absorption_at_589_nm_per_μm": 0, "efficiency_of_an_ideal_solar_cell_0.5_μm_thick_by_direct_absorption_percent": 13.7}, "ground_state": {"method": "r²SCAN+rVV10", "program": "dft", "energy_above_hull_meV_per_atom": 0, "magnetic_order": "ferromagnetic"}, "notes_on_the_results": {"notes": ["Spin–orbit coupling takes much of r²SCAN+rVV10's gap, so this spectrum, which lacks it, may be far from the real one.", "Every transition is moved up by 1.20 eV, which makes the least direct gap 2.21 eV, as in HSE06. That is also its band gap.", "The transition across r²SCAN+rVV10's least direct gap, at Γ, is forbidden or nearly so: its Kane energy 2|p|²/m is under 0.01 eV. The first transition at that point whose mean Kane energy is 1 eV or more lies 2.38 eV higher.", "Some polarisation reaches 1 per μm at 2.33 eV, and at 2.46 eV all of them do, a spread of 0.13 eV. By axis, it is first reached at 2.33 eV along a, 2.36 eV along b and 2.46 eV along c.", "Up to 9 eV, the mean ε₂, smoothed by 0.1 eV, has peaks of 1.9 at 2.9 eV, 2.0 at 3.5 eV and 13 at 6.8 eV.", "The mean index rises by 0.2017 from 656 to 486 nm, for an Abbe number of 7.7, which doesn't count, since the crystal absorbs at or near those wavelengths.", "Sunlight (AM1.5G) offers 10.4 mA/cm² above the band gap of 2.21 eV, of which a film 500 nm thick on a mirror, with no reflection at its front, absorbs 7.8. With only the radiative loss of a perfect absorber with that gap, a film's efficiency would be 13.7%. That is as uncertain as the absorption near the edge.", "The shift exceeds the gap that it corrects, so the strength of the absorption near the edge is uncertain. Where that absorption is strong, the index is uncertain too, even at long wavelengths. In a magnet one shift for all transitions is crude, and those within an ion's own shell, which colour many such crystals, are missing. If p, d or f levels of Am form a band edge, spin–orbit coupling mixes them, which can brighten a weak or forbidden transition, though not one that parity forbids, and can shrink the spread between polarisations. r²SCAN+rVV10 misplaces the f levels of Am, so the transitions from or to them are unreliable.", "Spin–orbit coupling, which is left out, narrows the band gap by an estimated 0.59 eV, and may move the onsets by as much. The absorption at 589 nm could then be much stronger. A solar cell's efficiency could be far from this one.", "The remaining notes are on the crystal's structure and ground state.", "One compound that might be among its lowest competing phases, Al₅Am₉Se₂₁ (structure by analogy, space group R3, with 70 atoms in its primitive cell), went uncalculated, so the energy above the hull may be too low."]}, "run_times": {"this_property": ["HSE06 single point with band energies (14 atoms, 24 k-points, bands at 5 k-points, spin-polarised): 7.2 min on 16 vCPUs (Intel Xeon).", "PBEsol+U single point (14 atoms, 12 k-points, spin-polarised): 47 s on 4 vCPUs (Intel Xeon).", "HSE06 single point (14 atoms, 24 k-points, spin-polarised): 3.0 min on 16 vCPUs (Intel Xeon).", "r²SCAN+rVV10 single point with independent-particle optics, 2 runs (14 atoms, 128 k-points, spin-polarised): 88 s (1 k-point for the optics, 46 empty bands) and 10 min (90 empty bands, k·p interpolation between the k-points) on 16 vCPUs (Intel Xeon).", "Together these used 5.8 vCPU-hours."]}}